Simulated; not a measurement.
{"formula": "Na3PaS4", "space_group": "Cmmm", "property": "orbital make-up of the electronic states", "method": {"name": "r²SCAN, with Löwdin's projections of the states", "program": "our DFT code", "known_error": "In our tests on 61 crystals, our DFT code and VASP agreed within 0.05 eV on a centre and 1 point on a share nine times in ten, but another choice of orbitals often changes a share by 10 to 60% of itself, and typically moves a centre by 0.1 eV, or by 0.3 for an early metal's d and 0.7 for a metal's p."}, "notes": ["Our DFT code projects the states on free atoms' orbitals, made orthogonal by Löwdin's method, and our own script averages over energy, so counts and shares are approximate.", "A shell's centre is the mean energy of the middle 80% of its filled states, over all its element's atoms, and its marks are the means around their 10% and 90% points. Its count includes its share of the bonds, so a formally empty shell has one too.", "Energies are from the valence-band top, and states are counted down to −12 eV, or −17 for Pa 6d and S 3p. A shell may have gaps between its marks, so its centre is a mean and needn't be a level. Weight in a distant band can pull a mark far out, and the centre too.", "In reality the 5f states of Pa are much changed by spin–orbit coupling and by correlation, which are left out, so their figures are only a rough guide.", "The shares of the highest filled and the lowest empty state are means over any states that are degenerate with them. Those within 0.3 eV can differ, since a flatter band nearby can outweigh that state.", "The rest of the states lies in shells that aren't named, such as most elements' outer s, or in no orbital, as between the atoms. Most metals' empty p shells aren't projected on, so their neighbours' counts and shares take in part of that weight.", "The d shell of Pa is wide enough to take in part of the neighbours' states, so its weight in the filled states can be too high.", "The remaining notes are on the crystal's structure and ground state.", "Few compounds of Pa have been made, so a missing competing phase is likelier than usual.", "The gap in r²SCAN is typically 20 to 30% too narrow, by our tests.", "With spin–orbit coupling a gap in r²SCAN is usually too narrow, so it needn't be nearer the real one than the gap without."], "caution": "The crystal's structure or ground state is in some doubt; see the notes after the results.", "structure": {"cell": {"a": 8.052, "b": 11.171, "c": 4.074}, "sites": [["Na", "2a", 0, 0, 0], ["Na", "4f", 0.25, 0.25, 0.5], ["Pa", "2b", 0.5, 0, 0], ["S", "4h", 0.2743, 0, 0.5], ["S", "4i", 0, 0.2714, 0]], "relaxed_in": "r²SCAN", "starting_structure": "a calculated one from the Open Quantum Materials Database"}, "values": {"filled_shells": {"Pa 6d": {"electrons_per_atom": 2.7, "centre_eV": null, "lower_mark_eV": null, "upper_mark_eV": -1.2}, "Pa 5f": {"electrons_per_atom": 1.7, "centre_eV": -0.98, "lower_mark_eV": -3.0, "upper_mark_eV": -0.4}, "S 3p": {"electrons_per_atom": 4.7, "centre_eV": -1.42, "lower_mark_eV": -2.8, "upper_mark_eV": -0.3}}, "shares_within_0.3_eV_of_the_valence_band_top_percent": {"S 3p": 93, "Pa 5f": 4, "Pa 6d": 1, "the rest": 1}, "shares_within_0.3_eV_of_the_conduction_band_bottom_percent": {"Pa 5f": 94, "Pa 6d": 3, "S 3p": 2, "the rest": 2}, "shares_of_the_highest_filled_state_percent": {"S 3p": 96, "Pa 5f": 2, "Pa 6d": 1, "the rest": 1}, "shares_of_the_lowest_empty_state_percent": {"Pa 5f": 96, "S 3p": 1, "the rest": 3}}, "ground_state": {"method": "r²SCAN", "program": "our DFT code", "energy_above_hull_meV_per_atom": 29, "magnetic_order": "none"}, "notes_on_the_results": {"notes": ["Part of Pa 6d lies far down, among the s bands, which pull its lower mark down to −11.4 eV, and can pull its centre too, which comes out at −3.82 eV, so neither is given as a value.", "The remaining notes are on the crystal's structure and ground state.", "The crystal lies 29 meV per atom above another structure of this formula, one built by analogy with a form of Li₃PaS₄, in space group P2/c."]}, "run_times": {"this_property": ["Our DFT code, r²SCAN single point with density of states (8 atoms, 96 k-points, 1,134-point k-mesh for the density of states): 14 s on 16 vCPUs (Intel Xeon)."]}}